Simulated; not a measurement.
{"formula": "In3GaO6", "space_group": "R-3", "property": "surface energy and band edges", "of": {"face": "(1 0 -1 1)", "terminations": ["InO2, with Ga at 0.47 Å beneath it as cut", "O, with In at 0.33 Å, O at 0.64 Å and O at 1.32 Å beneath it as cut"]}, "method": {"name": "r²SCAN on a slab", "program": "dft"}, "notes": ["The cut breaks 15.4 In–O (2.13 to 2.25 Å) and 2.6 Ga–O (2.01 Å) bonds per nm², for the two new faces together.", "The slab's two sides differ, so its energy and stress are their means, and any pair of numbers is in the order of the terminations.", "The slab is bare and stoichiometric. A learned potential (PET-OMat) chose its cut.", "The remaining notes are on the crystal's structure and ground state.", "The gap of an oxide of Zn, Cd, In or tetravalent Sn in r²SCAN is often half the real one."], "caution": "Some of these results are doubtful; see the notes after them.", "structure": {"cell": {"a": 8.94, "c": 10.578}, "sites": [["In", "18f", 0.0426, 0.2667, 0.2067], ["Ga", "3a", 0, 0, 0], ["Ga", "3b", 0, 0, 0.5], ["O", "18f", 0.0241, 0.2036, 0.4026], ["O", "18f", 0.0268, 0.185, 0.883]], "relaxed_in": "r²SCAN", "starting_structure": "a calculated one from the Alexandria database", "slab": {"atoms": 60, "thickness_A": 18.7, "surface_cell": {"a": 6.25, "b": 6.25, "gamma": 91.3}}}, "values": {"mean_surface_energy_J_per_m2": null, "ionisation_energy_eV": null, "electron_affinity_eV": null}, "ground_state": {"method": "r²SCAN", "program": "dft", "energy_above_hull_meV_per_atom": 20, "magnetic_order": "none"}, "notes_on_the_results": {"notes": ["As cut, the slab has an electric field inside, from a polar cut or from charge that passes between its sides, and it wasn't relaxed. Another termination of this face needn't have one. Such a field tilts a slab's levels, and makes its energy depend on its thickness. So its figures are unreliable, and none is given as a value."], "on_the_method": {"known_error": "None applies, since it gives no value."}}, "run_times": {"this_property": ["The learned potential PET-OMat, first guess at the structure, which DFT may not use (20 atoms): 11 s on 4 vCPUs (Intel Xeon).", "The learned potential PET-OMat, screening and relaxations of candidate slabs, 5 runs: from 2.0 min (at most 128 atoms, 1 face) to 5.5 min (at most 128 atoms, 13 faces) on 16 vCPUs, summing to 16 min.", "r²SCAN relaxation in a fixed cell, 6 runs (cell with vacuum): from 25 s (60 atoms, 6 k-points, 5 steps) to 2.3 min (120 atoms, 4 k-points, 8 steps) on 16 vCPUs (AMD EPYC), summing to 6.8 min.", "r²SCAN single point, 18 runs: from 14 s (40 atoms, 36 k-points) to 8.1 min (100 atoms, 63 k-points, cell with vacuum) on 16 vCPUs, summing to 31 min.", "r²SCAN single point, 3 runs (20 atoms): from 9 s (4×4×4 k-mesh) to 19 s (104 k-points) on 4 vCPUs, summing to 45 s.", "r²SCAN single point with band energies, 3 runs (cell with vacuum): from 96 s (100 atoms, 12 k-points, bands at 20 k-points) to 4.0 min (180 atoms, 8 k-points, bands at 11 k-points) on 16 vCPUs (AMD EPYC), summing to 7.4 min.", "r²SCAN single point with band energies, 2 runs (20 atoms, bands at 1 k-point): 8 s (54 k-points) and 10 s (32 k-points) on 4 vCPUs (AMD EPYC).", "HSE06 single point with band energies (20 atoms, 54 k-points, bands at 2 k-points): 40 s on 16 vCPUs (Intel Xeon).", "HSE06 single point, 2 runs (cell with vacuum): 24 min (80 atoms, 4 k-points) and 42 min (120 atoms, 2 k-points) on 32 vCPUs (AMD EPYC).", "HSE06 single point (60 atoms, 4 k-points, cell with vacuum): 10 min on 16 vCPUs (AMD EPYC).", "Together these used 55 vCPU-hours.", "These runs were for 6 cuts of its faces together."]}}